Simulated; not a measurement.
{"formula": "Ca3MgO4", "space_group": "Pmmm", "property": "lattice thermal conductivity", "of": {"temperature_K": 300}, "method": {"name": "harmonic phonons by finite displacements in r²SCAN", "program": "Our DFT code for the forces and phonopy 4.13 for the interpolation, with our own scripts for the force constants and sums", "known_error": "In our tests of r²SCAN, 11 of 136 crystals with a measured structure had an imaginary mode, and in 7 crystals whose lowest mode was at 20i to 73i cm⁻¹, VASP's lay within 9 cm⁻¹ of it."}, "notes": ["Wavevectors q are in the reciprocal axes of the conventional cell.", "The remaining notes are on the crystal's structure and ground state.", "The gap in r²SCAN is typically 20 to 30% too narrow, by our tests."], "caution": "Some of these results are doubtful; see the notes after them.", "values": {"conductivity_W_per_m_K": null}, "structure": {"cell": {"a": 3.284, "b": 4.7, "c": 6.607}, "sites": [["Ca", "1a", 0, 0, 0], ["Ca", "2t", 0.5, 0.5, 0.2577], ["Mg", "1c", 0, 0, 0.5], ["O", "1e", 0, 0.5, 0], ["O", "1g", 0, 0.5, 0.5], ["O", "2s", 0.5, 0, 0.2707]], "relaxed_in": "r²SCAN", "starting_structure": "a calculated one from the Open Quantum Materials Database"}, "ground_state": {"method": "r²SCAN", "program": "our DFT code", "energy_above_hull_meV_per_atom": 85, "magnetic_order": "none"}, "notes_on_the_results": {"notes": ["No conductivity was calculated, since the Boltzmann equation needs every phonon to be real.", "There are imaginary modes at 5 of the 14 wavevectors that were calculated. The lowest calculated mode is 104i cm⁻¹ at q = (1/2, 0, 0). It has 51% of its kinetic energy on Mg and 49% on O, and moves the atoms mostly along b. O moves furthest. So the crystal would distort at 0 K, unless zero-point motion prevents it. Heat can make such a structure stable, which harmonic phonons can't show."]}, "run_times": {"this_property": ["Our DFT code, r²SCAN single point, 44 runs: from 8 s (8 atoms, 128 k-points) to 20 s (16 atoms, 64 k-points) on 4 vCPUs (AMD EPYC), summing to 11 min.", "Our DFT code, r²SCAN single point, 41 runs (32 atoms, 32 k-points): 8 to 26 s each on 16 vCPUs, summing to 8.5 min.", "Our DFT code, r²SCAN DFPT permittivity and Born charges with their ground state (8 atoms, 96 k-points, further k-points of its own for the field's response): 15 s on 4 vCPUs (AMD EPYC).", "phonopy, phonon spectrum and thermal properties from given force constants (8 atoms): 3 s on 4 vCPUs (AMD EPYC).", "phonopy, phonon density of states from given force constants (8 atoms): 2 s on 4 vCPUs (AMD EPYC).", "Together these used 3.0 vCPU-hours."]}}